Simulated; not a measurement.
{"formula": "CoMnFeO4", "space_group": "P4_122", "property": "magnetic ground state among collinear orders", "method": {"name": "r²SCAN+U (U = 2.3 eV on Co, 1.7 eV on Mn and 2.5 eV on Fe)", "program": "dft", "known_error": "On oxides and halides with a U in our tests, it told rightly whether a magnet has a net moment or is an antiferromagnet in 158 of 184, missed measured ordered moments by 0.3 μB on average, and gave an order to 10 of 11 that really have none. Its competing phases and elements may have used any of our builds. Put on one zero, their energies agreed within 0.13 meV per atom in nine of ten, but about one magnetic run in fifty ended in another state."}, "notes": ["The moments are spins alone, and a site's is that within a sphere whose radius is about 0.4 of its atom's shortest bond.", "A label such as O1 counts that element's sites, in the structure's order.", "In our tests on oxides, the gap in r²SCAN with a U missed measured ones by 0.5 eV on average, and was about as often too wide as too narrow."], "caution": "Some of these results are doubtful; see the notes after them.", "values": {"magnetic_order": "ferrimagnetic", "kind_of_order_is_decided_in_this_method": false, "net_moment_μB_per_formula_unit": 6.0, "magnetisation_T": 0.92, "site_moments_μB": {"Co": -2.46, "Mn": 3.37, "Fe": 3.97, "O1": 0.12, "O2": 0.13}, "list_of_orders": [{"order": "the ground state's order (spins opposed in none of the Fe–Mn pairs at 2.94 Å, none of the Mn–Mn pairs at 3.05 Å and all of the Co–Fe pairs at 3.45 Å)", "energy_meV_per_magnetic_atom": -73}, {"order": "spins opposed in half of the Fe–Mn pairs at 2.94 Å, half of the Mn–Mn pairs at 3.05 Å and all of the Co–Fe pairs at 3.45 Å", "energy_meV_per_magnetic_atom": -73}, {"order": "spins opposed in half of the Fe–Mn pairs at 2.94 Å, all of the Mn–Mn pairs at 3.05 Å and all of the Co–Fe pairs at 3.45 Å", "energy_meV_per_magnetic_atom": -72}, {"order": "Co and Mn opposed to Fe (spins opposed in all of the Fe–Mn pairs at 2.94 Å, none of the Mn–Mn pairs at 3.05 Å and all of the Co–Fe pairs at 3.45 Å)", "energy_meV_per_magnetic_atom": -71}, {"order": "Co and Fe opposed to Mn (spins opposed in all of the Fe–Mn pairs at 2.94 Å, none of the Mn–Mn pairs at 3.05 Å and none of the Co–Fe pairs at 3.45 Å)", "energy_meV_per_magnetic_atom": -48}, {"order": "parallel spins", "energy_meV_per_magnetic_atom": 0}]}, "structure": {"cell": {"a": 5.856, "c": 8.82}, "sites": [["Co", "4c", 0.2462, 0.2462, 0.375], ["Mn", "4a", 0, 0.2524, 0], ["Fe", "4b", 0.5, 0.2493, 0], ["O", "8d", 0.0285, 0.2443, 0.7516], ["O", "8d", 0.2453, 0.4825, 0.9873]], "relaxed_in": "r²SCAN+U (U = 2.3 eV on Co, 1.7 eV on Mn and 2.5 eV on Fe)", "starting_structure": "a calculated one from the Open Quantum Materials Database"}, "ground_state": {"method": "r²SCAN+U", "program": "dft", "energy_above_hull_meV_per_atom": 23}, "notes_on_the_results": {"notes": ["By their coarse meshes of k-points, the list's energies can be several meV off.", "The magnetic order is undecided, since the lowest states are too close to rank with confidence. One of them has a net moment of 2.0 μB per formula unit, and the values are for another. Spins are parallel out to 3.04 Å, and opposed in all of the Co–Fe pairs at 3.44 Å and in all of the Co–Mn pairs at 3.44 Å.", "This is the lowest state found from 59 collinear starts. The list's distances and energies, per Co or Mn or Fe atom, are from rougher runs with fewer k-points, on the structure relaxed from parallel spins. With the two compared states relaxed and with the full k-points, this state lies 76 meV per Co or Mn or Fe atom below parallel spins. In rougher runs, whose k-points may differ, another magnetic order lies only 0.9 meV per Co or Mn or Fe atom above the one that is given, and has a gap in r²SCAN+U that is about 0.4 eV wider. The list leaves out further states, from −66 up.", "The electrons with a U may settle in several states, and this is the lowest that a search found in this cell."]}}